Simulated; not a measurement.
{"formula": "Na2Mo4O13", "space_group": "P-1", "property": "spin–orbit splittings at the band edges", "method": {"name": "r²SCAN with spin–orbit coupling", "program": "dft", "known_error": "In our tests on 11 semiconductors with no atom heavier than tellurium, r²SCAN's split-off energies were typically 5% under the measured ones (in Carrier and Wei, arXiv:cond-mat/0403409), while its gaps are usually too narrow, and its spin splittings have had only one test against measurement (Sakano et al., arXiv:1205.3005)."}, "notes": ["The bands, and so the gap, were made self-consistent with spin–orbit coupling, with no atom moved.", "The crystal has an inversion, which with time reversal keeps every level twofold, so no band's spins are split.", "Coordinates of k are in the reciprocal axes of the conventional cell.", "The remaining notes are on the crystal's structure and ground state.", "The gap in r²SCAN is typically 20 to 30% too narrow, by our tests."], "structure": {"cell": {"a": 3.993, "b": 8.161, "c": 8.317, "alpha": 95.01, "beta": 103.38, "gamma": 90.88}, "sites": [["Na", "2i", 0.2976, 0.81, 0.5814], ["Mo", "2i", 0.007, 0.867, 0.1759], ["Mo", "2i", 0.1754, 0.474, 0.1956], ["O", "1a", 0, 0, 0], ["O", "2i", 0.004, 0.6552, 0.0061], ["O", "2i", 0.1522, 0.6854, 0.3105], ["O", "2i", 0.1592, 0.0067, 0.3476], ["O", "2i", 0.1752, 0.3425, 0.3469], ["O", "2i", 0.3953, 0.5176, 0.8116], ["O", "2i", 0.4312, 0.1409, 0.837]], "relaxed_in": "r²SCAN", "starting_structure": "a guess, made by putting other elements into another crystal's structure, and relaxing or resizing it with learned potentials"}, "values": {"r²SCAN_gap_without_the_coupling_eV": 2.4, "r²SCAN_gap_with_the_coupling_eV": 2.39, "valence_top_at": "zone-boundary point k = (0.5, 0, −0.5)", "conduction_bottom_at": "zone-boundary point k = (0, 0.5, 0)", "valence_spin_splitting_meV": 0, "valence_spin_splitting_coefficient_α_eV_Å": 0, "conduction_spin_splitting_meV": 0, "conduction_spin_splitting_coefficient_α_eV_Å": 0}, "ground_state": {"method": "r²SCAN", "program": "dft", "energy_above_hull_meV_per_atom": 5, "magnetic_order": "none"}, "notes_on_the_results": {"notes": ["Without the coupling, neither edge is a threefold level that lies clear of the other bands, so no split-off energy is given."]}, "run_times": {"this_property": ["r²SCAN+SOC single point with band energies (19 atoms, 40 k-points, with a search for the band edges over many further k-points): 16 s on 16 vCPUs (Intel Xeon)."]}}